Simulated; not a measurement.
{"material": "amorphous SiO₂/largely crystalline HfO₂ with an oxide layer of 75% Sm and 25% P", "family": "dipole layers between amorphous silica and largely crystalline hafnia", "design": {"dopant": "Sm", "codopant": "P", "share": 25}, "added_cations_1e14_per_cm2": {"P": 1.81, "Sm": 5.44}, "method": "Learned potentials made this structure. NEP89 quenched the two films, and PET-MAD relaxed them, and then, with every mass set to 25 u, melted the middle of the stack at 5000 K, held it at 3200 K for 4.5 ps, cooled it to 1400 K in 9 ps and then to 100 K, and relaxed it. r²SCAN in our DFT code at 500 eV (PAW, Γ point, dipole correction) then relaxed it for up to 12 steps, towards 0.12 eV/Å. Atoms tagged 0 stayed where the potentials put them, and those tagged 2 moved as one body. The undoped stacks' and crystalline oxides' values were calculated beforehand in our DFT code, with the same PAW files. A threshold shift is the vacuum step of a blank, which is the same stack with a layer of HfO₂, less this stack's. The learned potential is poor for open 4f shells, so it melted Y in place of Sm, and only the DFT relaxation tells the two apart. There Sm is trivalent, with its 4f electrons held in the core, so their levels are left out of the gap. In trials with P alone, no chain of bonds joined the silica to the hafnia in 3 of 16 cells. The shift of such a cell is that of two separate faces with the oxide between them, and not of a bonded gate stack.", "check_against_measurements": "This method missed its check: for six elements, differences between mean shifts were 0.32 V off, where 0.25 was allowed and predicting no change gives 0.44. That supports a large change's direction, and not its size. The other quantities are unchecked. No measured shift was compared for P. No measured shift was compared for Sm.", "limits": "There is no silicon channel, gate metal or fixed charge, and the layer was put at the interface by hand. The potentials have no explicit long-range electrostatics. PET-MAD's energies favour large dipoles more than r²SCAN's do, so it probably exaggerates differences between layers. The slab's free faces can set its gap. The melt's height is fixed by an assumed volume for each oxide, which the added thickness mostly repeats.", "note": "This is one small glass. Its step scatters from glass to glass by 0.6 to 1.2 V, depending on the layer, so only the mean of many is a prediction. A state's shares are as our DFT code divides it among the atoms, and another division would give other shares.", "caution": "Some of these results are doubtful; see the notes after them.", "zero_of_the_shifts": "The blank only adds HfO₂ to HfO₂, which should shift nothing, yet its vacuum step lies 0.26 ± 0.05 V from that of the stack with no layer, for an unknown cause. So the zero of these shifts is unsure by about that much, and those from the blank were mostly more negative than the measured ones.", "threshold_shift_of_all_cells_V": {"mean": -0.531, "standard_error": 0.08, "cells": 126, "mean_from_the_stack_with_no_layer": -0.278}, "r2SCAN": {"vacuum_step_hafnia_less_silica_eV": 0.446, "slab_gap_eV": 3.629, "highest_filled_state_shares": {"O": 0.96, "Si": 0.0, "Hf": 0.04, "Sm": 0.0, "P": 0.0}, "lowest_empty_state_shares": {"O": 0.69, "Si": 0.23, "Hf": 0.05, "Sm": 0.03, "P": 0.0}, "threshold_shift_V": -1.591, "largest_force_left_eV_per_angstrom": 0.114, "dopants": {"P": {"effective_coordination_number": 3.94, "oxygen_bond_angstrom": 1.535, "share_of_its_oxygens_on_Si": 0.25, "share_of_its_oxygens_on_Hf": 0.5}, "Sm": {"effective_coordination_number": 4.82, "oxygen_bond_angstrom": 2.285, "share_of_its_oxygens_on_Si": 0.43, "share_of_its_oxygens_on_Hf": 0.61}}, "Si_O_Si_bridges": 40, "oxygens_on_one_Si": 16, "O_O_bonds": 0}, "structure_from_the_learned_potentials": {"cell_angstrom": [10.5, 10.5, 30.0], "elements": "O O O O O O O O O Si O O Si Si O Si Si Si O O O O O O O Si O O O O O Si O O O O O O O O O O Si Si Si O Si O O O Si O O O Si Si O O Si Si Si O Si O Si Si O O Si O Si Si O Hf O O Hf Hf Hf O O Hf Hf O O O O Hf O O O O Hf Hf Hf Hf Hf O O O O Hf Hf O O O Hf O Hf O O O Hf Hf O O Hf O O Hf O Hf O O O Hf Hf O O O O O O Hf O O O O O O O O O O Sm O O O O P P O O O Sm Sm Sm O O O O Sm Sm O O O", "tags": "0110111011010100010100100010011100100001110011011111110100010000010011112111221212211112112211111122211222221222112122222212122111112212221211111111111111111111111111", "positions_angstrom": [[2.528, 2.356, 7.937], [10.23, 9.009, 14.178], [9.426, 0.817, 10.557], [9.384, 2.866, 5.664], [2.732, 2.447, 12.428], [2.815, 4.611, 10.91], [0.722, 9.608, 16.43], [5.701, 1.542, 8.322], [4.534, 1.878, 10.522], [2.299, 8.492, 9.815], [9.777, 0.232, 5.934], [2.634, 7.76, 11.206], [1.121, 2.605, 8.711], [7.971, 1.406, 11.046], [4.651, 5.591, 5.394], [5.046, 5.304, 8.549], [5.757, 1.38, 6.71], [9.793, 9.808, 9.971], [10.267, 6.33, 7.75], [7.924, 1.903, 12.595], [6.161, 8.542, 8.052], [0.676, 4.146, 8.554], [4.058, 6.099, 15.831], [8.3, 8.687, 6.382], [2.06, 7.514, 8.535], [2.782, 2.344, 6.318], [4.566, 8.016, 13.962], [6.246, 7.569, 5.609], [6.214, 5.723, 7.517], [8.734, 8.863, 10.835], [0.907, 9.396, 10.138], [9.861, 5.199, 11.576], [2.756, 3.814, 5.631], [6.211, 10.37, 6.235], [7.284, 2.556, 10.149], [10.495, 1.789, 7.87], [9.468, 9.701, 8.388], [2.093, 6.323, 6.225], [4.251, 1.66, 6.096], [3.787, 9.13, 9.358], [1.313, 2.375, 10.286], [6.033, 8.298, 10.682], [6.706, 8.83, 6.555], [8.045, 3.649, 6.251], [7.192, 9.214, 11.365], [8.677, 4.795, 12.639], [3.29, 5.213, 6.213], [6.966, 9.223, 12.952], [0.505, 4.049, 12.184], [4.737, 6.654, 9.426], [4.197, 1.772, 12.107], [5.447, 4.089, 9.485], [6.308, 1.283, 14.663], [10.402, 6.648, 11.775], [1.117, 7.121, 7.264], [6.684, 2.384, 13.578], [1.428, 1.684, 5.67], [7.371, 4.934, 5.422], [9.78, 4.975, 8.516], [1.908, 3.412, 11.406], [6.162, 5.963, 5.912], [6.855, 2.518, 6.274], [9.676, 9.382, 6.818], [8.59, 4.231, 7.691], [10.389, 1.69, 6.238], [5.176, 8.27, 9.303], [3.717, 4.89, 7.743], [0.492, 8.458, 6.572], [3.497, 7.007, 14.681], [9.312, 5.014, 10.07], [5.732, 2.486, 9.628], [0.066, 10.359, 15.144], [3.568, 9.062, 24.606], [2.405, 1.705, 15.833], [9.698, 3.39, 15.774], [3.9, 2.621, 16.929], [1.819, 2.662, 24.175], [1.82, 7.911, 24.173], [0.334, 4.238, 14.519], [7.071, 6.621, 24.542], [3.561, 4.941, 20.979], [3.568, 5.247, 23.075], [5.319, 7.91, 24.174], [2.19, 7.917, 15.046], [2.003, 3.667, 15.322], [5.337, 2.743, 12.746], [7.126, 5.31, 20.873], [0.073, 10.497, 23.074], [0.113, 4.357, 21.072], [2.382, 2.045, 19.82], [0.067, 3.812, 24.599], [5.318, 9.377, 22.786], [2.012, 3.72, 20.698], [1.037, 0.822, 19.159], [5.308, 9.442, 20.28], [0.396, 7.69, 16.142], [5.318, 6.11, 20.207], [3.926, 7.686, 20.264], [0.07, 6.623, 24.542], [3.57, 1.372, 24.548], [1.82, 4.126, 22.784], [8.614, 0.944, 20.316], [5.149, 9.914, 14.306], [8.822, 9.381, 22.782], [1.821, 1.399, 22.594], [8.822, 6.652, 22.587], [8.819, 2.66, 24.168], [0.07, 9.064, 24.599], [9.19, 1.911, 17.096], [7.066, 3.81, 24.595], [5.316, 1.398, 22.588], [7.07, 1.371, 24.538], [8.734, 4.242, 20.325], [2.187, 8.466, 20.682], [5.319, 6.649, 22.59], [7.673, 2.666, 20.386], [5.318, 2.66, 24.169], [8.819, 4.129, 22.78], [8.825, 1.401, 22.586], [0.069, 5.246, 23.073], [1.822, 6.648, 22.59], [7.07, 10.494, 23.073], [8.697, 0.062, 18.475], [3.569, 3.813, 24.601], [8.949, 7.879, 16.604], [7.068, 5.246, 23.073], [3.569, 10.495, 23.079], [10.473, 0.221, 20.868], [6.374, 7.812, 19.568], [7.028, 10.319, 20.945], [3.893, 0.301, 15.564], [1.071, 0.919, 14.473], [1.822, 9.375, 22.782], [8.821, 7.913, 24.17], [1.054, 1.54, 17.248], [3.569, 6.621, 24.545], [0.07, 1.371, 24.545], [5.317, 4.127, 22.779], [3.51, 10.076, 21.009], [7.07, 9.062, 24.598], [4.952, 5.243, 18.574], [9.14, 0.475, 15.598], [1.648, 4.659, 18.905], [1.7, 9.454, 19.115], [4.154, 6.083, 11.699], [0.945, 6.878, 19.968], [9.696, 5.433, 18.812], [9.883, 2.282, 19.116], [6.221, 5.458, 12.352], [7.308, 5.19, 13.359], [0.657, 5.882, 18.861], [5.595, 10.249, 18.526], [6.483, 9.357, 15.863], [2.872, 6.144, 13.405], [7.414, 8.907, 17.889], [1.236, 7.707, 12.979], [3.408, 4.704, 17.249], [4.311, 0.292, 12.686], [7.584, 6.327, 14.289], [7.371, 2.382, 17.293], [6.911, 0.2, 10.81], [5.607, 1.284, 16.926], [8.064, 8.416, 14.669], [0.178, 6.182, 14.689], [7.067, 3.878, 14.181], [1.153, 6.467, 17.514]]}, "structure_after_r2SCAN": {"cell_angstrom": [10.5, 10.5, 30.0], "elements": "O O O O O O O O O Si O O Si Si O Si Si Si O O O O O O O Si O O O O O Si O O O O O O O O O O Si Si Si O Si O O O Si O O O Si Si O O Si Si Si O Si O Si Si O O Si O Si Si O Hf O O Hf Hf Hf O O Hf Hf O O O O Hf O O O O Hf Hf Hf Hf Hf O O O O Hf Hf O O O Hf O Hf O O O Hf Hf O O Hf O O Hf O Hf O O O Hf Hf O O O O O O Hf O O O O O O O O O O Sm O O O O P P O O O Sm Sm Sm O O O O Sm Sm O O O", "tags": "0110111011010100010100100010011100100001110011011111110100010000010011112111221212211112112211111122211222221222112122222212122111112212221211111111111111111111111111", "positions_angstrom": [[2.528, 2.356, 7.937], [10.532, 8.955, 14.342], [9.505, 0.774, 10.54], [9.384, 2.866, 5.664], [2.84, 2.332, 12.414], [3.01, 4.526, 10.931], [1.035, 9.447, 16.614], [5.701, 1.542, 8.322], [4.678, 1.842, 10.598], [2.353, 8.454, 9.831], [9.777, 0.232, 5.934], [2.729, 7.697, 11.19], [1.121, 2.605, 8.711], [8.043, 1.343, 11.019], [4.651, 5.591, 5.394], [5.046, 5.304, 8.549], [5.757, 1.38, 6.71], [9.86, 9.766, 9.962], [10.267, 6.33, 7.75], [8.021, 1.828, 12.561], [6.161, 8.542, 8.052], [0.676, 4.146, 8.554], [4.482, 6.029, 15.874], [8.3, 8.687, 6.382], [2.06, 7.514, 8.535], [2.782, 2.344, 6.318], [4.787, 7.891, 13.916], [6.246, 7.569, 5.609], [6.214, 5.723, 7.517], [8.82, 8.794, 10.802], [0.969, 9.371, 10.112], [9.999, 5.113, 11.625], [2.756, 3.814, 5.631], [6.211, 10.37, 6.235], [7.36, 2.496, 10.116], [10.495, 1.789, 7.87], [9.468, 9.701, 8.388], [2.093, 6.323, 6.225], [4.251, 1.66, 6.096], [3.829, 9.119, 9.368], [1.382, 2.364, 10.272], [6.107, 8.238, 10.688], [6.706, 8.83, 6.555], [8.045, 3.649, 6.251], [7.297, 9.136, 11.375], [8.874, 4.586, 12.693], [3.29, 5.213, 6.213], [7.146, 9.104, 12.961], [0.703, 4.015, 12.189], [4.763, 6.653, 9.408], [4.33, 1.682, 12.181], [5.504, 4.078, 9.46], [6.566, 1.113, 14.676], [10.432, 6.588, 11.912], [1.117, 7.121, 7.264], [6.833, 2.26, 13.616], [1.428, 1.684, 5.67], [7.371, 4.934, 5.422], [9.78, 4.975, 8.516], [2.063, 3.348, 11.4], [6.162, 5.963, 5.912], [6.855, 2.518, 6.274], [9.676, 9.382, 6.818], [8.59, 4.231, 7.691], [10.389, 1.69, 6.238], [5.213, 8.258, 9.327], [3.717, 4.89, 7.743], [0.492, 8.458, 6.572], [3.793, 6.883, 14.754], [9.405, 5.006, 10.106], [5.796, 2.476, 9.636], [0.398, 10.252, 15.353], [4.112, 8.934, 24.856], [2.774, 1.616, 15.986], [10.142, 3.27, 15.958], [4.312, 2.492, 17.03], [2.363, 2.533, 24.425], [2.364, 7.782, 24.423], [0.696, 4.103, 14.645], [7.615, 6.493, 24.792], [4.107, 4.826, 21.214], [4.112, 5.118, 23.325], [5.863, 7.781, 24.424], [2.513, 7.782, 15.198], [2.383, 3.554, 15.391], [5.441, 2.655, 12.874], [7.637, 5.194, 21.123], [0.617, 10.368, 23.324], [0.656, 4.284, 21.312], [2.908, 1.988, 20.023], [0.611, 3.684, 24.849], [5.862, 9.248, 23.036], [2.544, 3.642, 20.944], [1.581, 0.735, 19.388], [5.822, 9.322, 20.578], [0.757, 7.529, 16.314], [5.824, 6.001, 20.478], [4.417, 7.581, 20.544], [0.614, 6.494, 24.792], [4.114, 1.244, 24.798], [2.364, 3.997, 23.034], [9.149, 0.815, 20.57], [5.383, 9.795, 14.375], [9.365, 9.252, 23.032], [2.365, 1.271, 22.844], [9.366, 6.523, 22.838], [9.363, 2.531, 24.418], [0.614, 8.936, 24.849], [9.628, 1.804, 17.346], [7.61, 3.682, 24.845], [5.86, 1.269, 22.838], [7.614, 1.242, 24.789], [9.25, 4.14, 20.624], [2.692, 8.412, 20.908], [5.863, 6.52, 22.84], [8.226, 2.544, 20.675], [5.861, 2.532, 24.419], [9.362, 4.001, 23.03], [9.369, 1.272, 22.836], [0.613, 5.117, 23.323], [2.366, 6.519, 22.84], [7.613, 10.366, 23.323], [9.138, -0.022, 18.696], [4.113, 3.685, 24.851], [9.304, 7.682, 16.705], [7.612, 5.118, 23.323], [4.113, 10.367, 23.329], [11.028, 0.078, 21.084], [6.884, 7.692, 19.895], [7.569, 10.198, 21.184], [4.176, 0.149, 15.659], [1.405, 0.806, 14.67], [2.366, 9.246, 23.032], [9.364, 7.784, 24.42], [1.516, 1.395, 17.453], [4.113, 6.492, 24.795], [0.614, 1.243, 24.795], [5.861, 3.999, 23.029], [4.028, 9.987, 21.258], [7.614, 8.934, 24.849], [5.504, 5.223, 18.781], [9.496, 0.392, 15.839], [2.162, 4.618, 19.163], [2.285, 9.387, 19.304], [4.42, 6.038, 11.778], [1.421, 6.841, 20.169], [10.186, 5.321, 19.076], [10.394, 2.143, 19.34], [6.484, 5.312, 12.421], [7.548, 5.016, 13.444], [1.134, 5.804, 19.103], [6.036, 10.076, 18.786], [6.736, 9.256, 15.945], [3.103, 5.998, 13.521], [7.859, 8.735, 18.127], [1.434, 7.614, 13.082], [3.918, 4.641, 17.441], [4.492, 0.207, 12.764], [7.845, 6.134, 14.382], [7.813, 2.281, 17.476], [6.999, 0.12, 10.811], [6.04, 1.081, 17.084], [8.349, 8.276, 14.748], [0.493, 6.048, 14.827], [7.266, 3.714, 14.265], [1.557, 6.362, 17.713]]}, "notes_on_the_results": {"known_limit": "Where our DFT code holds a lanthanide's 4f shell in the core, it uses pslibrary's PAW files with an added f projector. That projector was set by agreement with VASP, so a repeat in VASP isn't wholly independent. "}, "run_times": ["melt and quench of 2 cells with the learned potential PET-MAD, 64 runs (166 atoms): 2,978 to 6,451 s each on 4 vCPUs (AMD EPYC, Intel Xeon).", "r²SCAN relaxation in our DFT code, 128 runs (166 atoms): 169 to 1,270 s each on 16 vCPUs (AMD EPYC, Intel Xeon).", "HSE06 single point in our DFT code, 3 runs (166 atoms): 434 to 578 s each on 16 vCPUs (AMD EPYC)."]}